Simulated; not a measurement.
{"formula": "Ba3Pd2Zn3", "space_group": "Cmcm", "property": "relaxed structure and formation energy", "method": {"name": "r²SCAN", "program": "dft", "known_error": "On alloys and other crystals with few anions or none in our tests, it missed measured formation enthalpies by 0.05 eV per atom and volumes by 1.5% on average. Its competing phases and elements may have used any of our builds. Put on one zero, their energies agreed within 0.13 meV per atom in nine of ten, but about one magnetic run in fifty ended in another state."}, "notes": ["The hull is built from a list of measured and predicted phases of these elements, in the same method. Most of those were relaxed by a learned potential and then loosely by DFT, which in a few left the potential's cell as it was.", "In our tests the cohesive energies of 22 transition metals missed by 0.4 eV per atom on average, and a compound carries its elements' errors in proportion.", "The states at the Fermi level are averaged over about 0.1 eV.", "A label such as Ba1 counts that element's sites, in the structure's order.", "The formation energy is relative to bcc Ba, fcc Pd (ferromagnetic in r²SCAN, unlike the real metal; the moments lower that metal by about 10 meV per Pd atom) and hcp Zn.", "Our list of phases has no other structure of this formula, so none was compared."], "values": {"formation_energy_eV_per_atom": -0.445, "energy_above_hull_meV_per_atom": 22, "cohesive_energy_eV_per_atom": 2.79, "band_gap_eV": 0.0, "states_at_fermi_level_per_eV_per_atom": 0.56, "unenhanced_sommerfeld_coefficient_mJ_per_K2_per_mol_of_atoms": 1.31, "density_g_per_cm3": 6.17, "volume_Å3_per_atom": 27.61, "magnetic_order": "none", "dimensions_of_bonding": 3, "is_polar": false, "nearest_neighbours_Å": {"Pd–Zn": 2.62, "Ba–Zn": 3.24}, "neighbours": {"Ba1": "5 Zn (2 at 3.24, 2 at 3.58 and 1 at 3.62 Å), 4 Pd at 3.39 Å and 4 Ba at 4.13 Å", "Ba2": "7 Zn at 3.32 to 3.77 Å, 3 Pd (2 at 3.34 and 1 at 3.49 Å) and 3 Ba (1 at 3.70 and 2 at 4.13 Å) [1 more Pd at 4.05 Å]", "Pd": "4 Zn (2 at 2.62, 1 at 2.65 and 1 at 2.69 Å) and 5 Ba (2 at 3.34, 2 at 3.39 and 1 at 3.49 Å)", "Zn1": "2 Pd at 2.69 Å (121° apart) and 7 Ba (2 at 3.24, 4 at 3.51 and 1 at 3.62 Å)", "Zn2": "3 Pd (2 at 2.62 and 1 at 2.65 Å), 2 Zn at 3.07 Å and 6 Ba at 3.32 to 3.77 Å"}, "lowest_mixture_of_other_formulas": [{"formula": "BaPdZn", "space_group": "P6_3/mmc", "share_of_atoms": 0.45, "formation_energy_eV_per_atom": -0.546, "structure_is_from": "OQMD"}, {"formula": "Ba2PdZn", "space_group": "R3m", "share_of_atoms": 0.4, "formation_energy_eV_per_atom": -0.456, "structure_is_from": "OQMD"}, {"formula": "BaZn5", "space_group": "Cmcm", "share_of_atoms": 0.15, "formation_energy_eV_per_atom": -0.26, "structure_is_from": "the Materials Project"}], "energy_above_that_mixture_meV_per_atom": 22}, "structure": {"cell": {"a": 4.453, "b": 11.946, "c": 16.611}, "sites": [["Ba", "4c", 0, 0.1458, 0.25], ["Ba", "8f", 0, 0.4388, 0.1022], ["Pd", "8f", 0, 0.269, 0.6091], ["Zn", "4c", 0, 0.8427, 0.25], ["Zn", "8f", 0, 0.1764, 0.0357]], "relaxed_in": "r²SCAN", "before_relaxation": {"source": "a calculated one from the Alexandria database", "space_group": "Cmcm", "cell": {"a": 4.525, "b": 12.025, "c": 16.68}, "sites": [["Ba", "4c", 0, 0.1414, 0.25], ["Ba", "8f", 0, 0.4337, 0.1028], ["Pd", "8f", 0, 0.2729, 0.6082], ["Zn", "4c", 0, 0.8392, 0.25], ["Zn", "8f", 0, 0.1687, 0.036]]}}, "notes_on_the_results": {"notes": ["DFT reaches this structure both by itself and after a learned potential has taken the relaxation's first steps. No distortion of lower symmetry was looked for, except any that an order of spins or orbitals brings, so the crystal may be unstable against one.", "No lower state came from starting with parallel or opposed spins."]}, "run_times": {"relaxation_and_ground_state": ["The learned potential PET-MAD, first guess at the structure, which DFT may not use (16 atoms): 12 s on 4 vCPUs (AMD EPYC).", "r²SCAN single point, 3 runs (16 atoms): from 21 s (96 k-points, light settings) to 47 s (24 k-points, spin-polarised) on 4 vCPUs (AMD EPYC), summing to 1.7 min.", "r²SCAN single point, 9 runs: from 13 s (16 atoms, 216 k-points) to 56 s (32 atoms, 48 k-points, spin-polarised, light settings) on 16 vCPUs (AMD EPYC), summing to 4.3 min.", "r²SCAN relaxation, 2 runs (16 atoms): 15 s (40 k-points, 4 steps) and 25 s (120 k-points, 5 steps) on 16 vCPUs (AMD EPYC).", "r²SCAN single point with band energies (16 atoms, 120 k-points, bands at 112 k-points): 25 s on 16 vCPUs (AMD EPYC).", "Together these used 95 vCPU-minutes."]}}